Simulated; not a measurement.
{"formula": "Ag3PO4", "space_group": "Pmn2_1", "property": "infrared spectrum", "method": {"name": "r²SCAN, from the harmonic vibrations at Γ and the Born charges", "program": "dft", "known_error": "In our tests of r²SCAN on 200 measured infrared and Raman lines of 41 crystals, half of the frequencies were within 1.6% and nine in ten within 7%, soft ones worst, but no intensity was compared with a measurement."}, "notes": ["By symmetry, the optical modes are 10A2, seen in Raman spectra alone; and 13A1 + 9B1 + 13B2, seen in both Raman and infrared spectra.", "Only a few kinds of bond are examined in naming a mode's motion, so it may also stretch others.", "The lines are at their harmonic, transverse frequencies. Stability away from Γ wasn't calculated. Intensities are areas, averaged over directions and for a mole of the formula as it's written. A relative one has the largest as 100, and is null where symmetry forbids the line. Brackets give the direction of the field that is absorbed. Only the main shares of the kinetic energy are given.", "The remaining notes are on the crystal's structure and ground state.", "r²SCAN puts Cu's and Ag's filled d levels too high, so such a compound's gap is typically 0.8 to 1.5 eV too narrow, and can close."], "caution": "Some of these results are doubtful; see the notes after them.", "structure": {"cell": {"a": 6.737, "b": 6.17, "c": 5.415}, "sites": [["Ag", "2a", 0, 0.1896, 0], ["Ag", "4b", 0.2128, 0.2924, 0.4663], ["P", "2a", 0, 0.7933, 0.4612], ["O", "2a", 0, 0.0129, 0.5976], ["O", "2a", 0, 0.8275, 0.179], ["O", "4b", 0.1872, 0.6629, 0.5385]], "relaxed_in": "r²SCAN", "starting_structure": "a calculated one from the Open Quantum Materials Database"}, "values": {"infrared_active_lines": 35, "strongest_line_cm-1": 941, "its_intensity_km_per_mol": 1050, "total_intensity_km_per_mol": 4193, "highest_polar_longitudinal_frequency_cm-1": 1049, "lines": [{"frequency_cm-1": 22, "symmetry": "A2", "relative_intensity": null, "raman_active": true, "kinetic_energy": "Ag 85%"}, {"frequency_cm-1": 28, "symmetry": "B1 (∥ a)", "relative_intensity": 0, "raman_active": true, "kinetic_energy": "Ag 90%"}, {"frequency_cm-1": 29, "symmetry": "A2", "relative_intensity": null, "raman_active": true, "kinetic_energy": "Ag 85%"}, {"frequency_cm-1": 37, "symmetry": "B2 (∥ b)", "relative_intensity": 0, "raman_active": true, "kinetic_energy": "Ag 88%"}, {"frequency_cm-1": 43, "symmetry": "A1 (∥ c)", "relative_intensity": 0, "raman_active": true, "kinetic_energy": "Ag 92%"}, {"frequency_cm-1": 45, "symmetry": "A1 (∥ c)", "relative_intensity": 0, "raman_active": true, "kinetic_energy": "Ag 87%"}, {"frequency_cm-1": 61, "symmetry": "B2 (∥ b)", "relative_intensity": 0, "raman_active": true, "kinetic_energy": "Ag 99%"}, {"frequency_cm-1": 65, "symmetry": "A2", "relative_intensity": null, "raman_active": true, "kinetic_energy": "Ag 97%"}, {"frequency_cm-1": 74, "symmetry": "B2 (∥ b)", "relative_intensity": 0, "raman_active": true, "kinetic_energy": "Ag 82%"}, {"frequency_cm-1": 78, "symmetry": "B1 (∥ a)", "relative_intensity": 1, "raman_active": true, "kinetic_energy": "Ag 90%"}, {"frequency_cm-1": 85, "symmetry": "A1 (∥ c)", "relative_intensity": 0, "raman_active": true, "kinetic_energy": "Ag 95%"}, {"frequency_cm-1": 85, "symmetry": "B1 (∥ a)", "relative_intensity": 0, "raman_active": true, "kinetic_energy": "Ag 98%"}, {"frequency_cm-1": 98, "symmetry": "A2", "relative_intensity": null, "raman_active": true, "kinetic_energy": "Ag 98%"}, {"frequency_cm-1": 100, "symmetry": "A1 (∥ c)", "relative_intensity": 3, "raman_active": true, "kinetic_energy": "Ag 82%"}, {"frequency_cm-1": 111, "symmetry": "B2 (∥ b)", "relative_intensity": 0, "raman_active": true, "kinetic_energy": "Ag 95%"}, {"frequency_cm-1": 129, "symmetry": "B1 (∥ a)", "relative_intensity": 14, "raman_active": true, "kinetic_energy": "O 61%, Ag 26%"}, {"frequency_cm-1": 134, "symmetry": "A2", "relative_intensity": null, "raman_active": true, "kinetic_energy": "O 83%", "motion": "turns PO₄ groups"}, {"frequency_cm-1": 141, "symmetry": "A1 (∥ c)", "relative_intensity": 16, "raman_active": true, "kinetic_energy": "O 45%, Ag 40%, P 15%"}, {"frequency_cm-1": 152, "symmetry": "B2 (∥ b)", "relative_intensity": 14, "raman_active": true, "kinetic_energy": "O 63%, P 21%, Ag 16%", "motion": "shifts PO₄ groups"}, {"frequency_cm-1": 184, "symmetry": "B2 (∥ b)", "relative_intensity": 2, "raman_active": true, "kinetic_energy": "O 54%, Ag 26%, P 20%", "motion": "shifts PO₄ groups"}, {"frequency_cm-1": 199, "symmetry": "A1 (∥ c)", "relative_intensity": 0, "raman_active": true, "kinetic_energy": "O 85%", "motion": "turns PO₄ groups"}, {"frequency_cm-1": 221, "symmetry": "B1 (∥ a)", "relative_intensity": 0, "raman_active": true, "kinetic_energy": "O 91%", "motion": "turns PO₄ groups"}, {"frequency_cm-1": 228, "symmetry": "A2", "relative_intensity": null, "raman_active": true, "kinetic_energy": "O 76%, P 20%", "motion": "stretches Ag–O"}, {"frequency_cm-1": 233, "symmetry": "A1 (∥ c)", "relative_intensity": 0, "raman_active": true, "kinetic_energy": "O 60%, P 20%, Ag 20%", "motion": "shifts PO₄ groups"}, {"frequency_cm-1": 246, "symmetry": "B2 (∥ b)", "relative_intensity": 9, "raman_active": true, "kinetic_energy": "O 77%, Ag 17%", "motion": "turns PO₄ groups"}, {"frequency_cm-1": 248, "symmetry": "A2", "relative_intensity": null, "raman_active": true, "kinetic_energy": "O 78%, Ag 15%", "motion": "turns PO₄ groups"}, {"frequency_cm-1": 269, "symmetry": "B1 (∥ a)", "relative_intensity": 7, "raman_active": true, "kinetic_energy": "O 84%", "motion": "turns PO₄ groups"}, {"frequency_cm-1": 412, "symmetry": "A1 (∥ c)", "relative_intensity": 0, "raman_active": true, "kinetic_energy": "O 98%", "motion": "bends PO₄ groups"}, {"frequency_cm-1": 412, "symmetry": "A2", "relative_intensity": null, "raman_active": true, "kinetic_energy": "O 99%", "motion": "bends PO₄ groups"}, {"frequency_cm-1": 424, "symmetry": "B1 (∥ a)", "relative_intensity": 0, "raman_active": true, "kinetic_energy": "O 98%", "motion": "bends PO₄ groups"}, {"frequency_cm-1": 431, "symmetry": "B2 (∥ b)", "relative_intensity": 0, "raman_active": true, "kinetic_energy": "O 99%", "motion": "bends PO₄ groups"}, {"frequency_cm-1": 527, "symmetry": "A1 (∥ c)", "relative_intensity": 13, "raman_active": true, "kinetic_energy": "O 73%, P 26%", "motion": "bends PO₄ groups"}, {"frequency_cm-1": 530, "symmetry": "B2 (∥ b)", "relative_intensity": 3, "raman_active": true, "kinetic_energy": "O 74%, P 26%", "motion": "bends PO₄ groups"}, {"frequency_cm-1": 533, "symmetry": "B1 (∥ a)", "relative_intensity": 17, "raman_active": true, "kinetic_energy": "O 74%, P 26%", "motion": "bends PO₄ groups"}, {"frequency_cm-1": 542, "symmetry": "A2", "relative_intensity": null, "raman_active": true, "kinetic_energy": "O 78%, P 22%", "motion": "bends PO₄ groups"}, {"frequency_cm-1": 549, "symmetry": "B2 (∥ b)", "relative_intensity": 15, "raman_active": true, "kinetic_energy": "O 75%, P 24%", "motion": "bends PO₄ groups"}, {"frequency_cm-1": 553, "symmetry": "A1 (∥ c)", "relative_intensity": 2, "raman_active": true, "kinetic_energy": "O 78%, P 22%", "motion": "bends PO₄ groups"}, {"frequency_cm-1": 916, "symmetry": "B2 (∥ b)", "relative_intensity": 1, "raman_active": true, "kinetic_energy": "O 99%", "motion": "stretches P–O symmetrically"}, {"frequency_cm-1": 920, "symmetry": "A1 (∥ c)", "relative_intensity": 0, "raman_active": true, "kinetic_energy": "O 99%", "motion": "stretches P–O symmetrically"}, {"frequency_cm-1": 941, "symmetry": "B1 (∥ a)", "relative_intensity": 100, "raman_active": true, "kinetic_energy": "O 57%, P 43%", "motion": "stretches P–O antisymmetrically"}, {"frequency_cm-1": 969, "symmetry": "A2", "relative_intensity": null, "raman_active": true, "kinetic_energy": "O 57%, P 43%", "motion": "stretches P–O antisymmetrically"}, {"frequency_cm-1": 973, "symmetry": "A1 (∥ c)", "relative_intensity": 2, "raman_active": true, "kinetic_energy": "O 59%, P 41%", "motion": "stretches P–O antisymmetrically"}, {"frequency_cm-1": 981, "symmetry": "A1 (∥ c)", "relative_intensity": 82, "raman_active": true, "kinetic_energy": "O 58%, P 42%", "motion": "stretches P–O antisymmetrically"}, {"frequency_cm-1": 984, "symmetry": "B2 (∥ b)", "relative_intensity": 81, "raman_active": true, "kinetic_energy": "O 59%, P 41%", "motion": "stretches P–O antisymmetrically"}, {"frequency_cm-1": 1002, "symmetry": "B2 (∥ b)", "relative_intensity": 16, "raman_active": true, "kinetic_energy": "O 58%, P 42%", "motion": "stretches P–O antisymmetrically"}]}, "ground_state": {"method": "r²SCAN", "program": "dft", "energy_above_hull_meV_per_atom": 24, "magnetic_order": "none"}, "notes_on_the_results": {"notes": ["The second strongest line, at 981 cm⁻¹, is 82% as strong as the strongest, so a small error could make them change places.", "The Born charges, as means over directions and each element's atoms, are 1.34 for Ag, 3.49 for P and −1.88 for O. A line's dipole needn't follow from the mean Born charges, since their principal values run from −2.85 to −1.20 for O.", "The remaining notes are on the crystal's structure and ground state.", "The crystal lies 24 meV per atom above another structure of this formula, one built by analogy with a form of Ag₃VO₄, in space group C2/c.", "Another structure of this formula, a measured one (COD 1007043) in space group P-43n, lies 12 meV per atom below the crystal."]}, "run_times": {"this_property": ["r²SCAN DFPT Γ-point phonons, permittivity and Born charges with their ground state (16 atoms, 160 k-points, further k-points of its own for the field's response): 4.0 min on 16 vCPUs (Intel Xeon)."]}}